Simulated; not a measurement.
{"formula": "Sc3RhO", "space_group": "I4/mcm", "property": "optical response and colour of a metal", "method": {"name": "r²SCAN", "program": "dft", "known_error": "In our tests on 21 metals, its reflectance near 633 nm missed the measured one by 4 percentage points in the median, but by 19 to 28 in copper, TiN and AuAl₂, and in an earlier test by 38 in VN."}, "notes": ["The spectrum is that of independent particles, without local fields or spin–orbit coupling. The free electrons' damping isn't calculated, but taken as 0.1 eV. The transitions between bands are smeared by 0.1 eV, and their lifetimes, which would smooth peaks and dips, are left out.", "A reflectance is a flat surface's at normal incidence, and the colour is that of its mirror reflection in daylight. They and ε are means over polarisations. The film is free-standing and has that mean ε, and the sunlight is AM1.5G. The sphere is far smaller than the wavelength, and a value for a range is a mean over photon energy. The dip is the lowest clear local minimum from 390 to 750 nm, and its place is only rough.", "These are the figures of the magnetic order that is given, and can change much with that order. The plasma energy and colour can be far off if the moments are false.", "The lowest plasmon is taken as the first energy at which ε₁ rises through zero with an ε₂ under 2, or under 5 if that zero is sharp. The strongest peak of energy loss can lie far higher. Over 8 eV ε₁ often grazes zero, so the plasmon can be many eV wide, and another zero could have counted. Its energy hasn't been tested against measurement."], "caution": "The crystal's structure or ground state is in some doubt; see the notes after the results.", "values": {"unscreened_plasma_energy_of_free_electrons_eV": 3.05, "least_unscreened_plasma_energy_over_polarisations_eV": 2.97, "polarisation_of_plasmon_and_onset": "none, as they are those of the mean ε", "lowest_plasmon_eV": 8.61, "interband_onset_eV": null, "reflectance_percent": {"450 nm": 48, "550 nm": 40, "633 nm": 37, "650 nm": 38}, "permittivity_at_633_nm": {"ε1": 5.2, "ε2": 10}, "dip_in_reflectance": {"wavelength_nm": 620, "reflectance_percent": 37}, "interband_ε2": {"0.5 eV": 56, "0.75 eV": 30, "1 eV": 17, "1.25 eV": 13, "1.5 eV": 12, "2 eV": 10, "3 eV": 11, "5 eV": 7.6}, "colour_CIELAB": {"L*": 70, "a*": -1, "b*": -8, "C*": 8}, "sunlight_absorbed_by_an_opaque_piece_percent": 52, "daylight_through_a_10_nm_film_percent": 34, "width_of_hyperbolic_range_eV": 0.0, "absorption_of_a_small_sphere_in_water_um2_per_um3": {"400 to 700 nm": 15, "700 to 1350 nm": 9.3}, "mean_interband_ε2_from_800_to_2500_nm": 22}, "structure": {"cell": {"a": 6.074, "c": 8.723}, "sites": [["Sc", "4a", 0, 0, 0.25], ["Sc", "8h", 0.1887, 0.6887, 0], ["Rh", "4b", 0, 0.5, 0.25], ["O", "4c", 0, 0, 0]], "relaxed_in": "r²SCAN", "starting_structure": "a guess, made by putting other elements into another crystal's structure, and relaxing or resizing it with learned potentials"}, "ground_state": {"method": "r²SCAN", "program": "dft", "energy_above_hull_meV_per_atom": 26, "magnetic_order": "ferromagnetic"}, "notes_on_the_results": {"notes": ["The free electrons' plasma energy is 3.05 eV (3.0 across c and 3.2 along c). The mean ε₁ first rises through zero at 1.38 eV, but with an ε₂ of 13 that is too damped to count as a plasmon. The lowest zero that is sharp, or has little loss, is the plasmon at 8.61 eV.", "Up to 8 eV, the mean ε₂ of the transitions between bands has a local peak of 16 at 2.6 eV. It is already over 1 at 0.3 eV, the lowest energy that is looked at, so no onset is given. A clear window, in which it stays under 1 just above the plasmon, is looked for only where the plasmon lies under 5 eV.", "At 633 nm, depending on the polarisation, it reflects 36% across c and 39% along c, a contrast of 4 points by the unrounded values.", "The absorption of a small sphere of it in water has no strong, clear peak between 0.5 and 5 eV, but rises to 64 μm² per μm³ by 5 eV. The sphere's plasmon needs ε₁ near −3.5 and a small ε₂.", "From 1.23 eV to 1.69 eV, ε₁ is negative for one polarisation and positive for another, and that is the widest of several such stretches. But to count as hyperbolic it has to be larger in size than ε₂ in both, and no such range is 0.05 eV wide. Within that stretch it comes nearest at 1.53 eV, where ε is 4.2 + 11i across c and −4.6 + 12i along c.", "The remaining notes are on the crystal's structure and ground state.", "DFT often gives a metal weak moments that the real one lacks, so this one's may not be real."]}, "run_times": {"this_property": ["r²SCAN single point with independent-particle optics (10 atoms, 8×8×8 k-mesh, 147 bands, k·p interpolation between the k-points, spin-polarised): 99 s on 4 vCPUs (AMD EPYC)."]}}